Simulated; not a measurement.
{"formula": "Nb2CrFe3", "space_group": "R-3m", "property": "relaxed structure and formation energy", "method": {"name": "r²SCAN", "program": "dft", "known_error": "On magnetic metals in our tests, it missed measured formation enthalpies by 0.08 eV per atom and volumes by 2% on average. Its competing phases and elements may have used any of our builds. Put on one zero, their energies agreed within 0.13 meV per atom in nine of ten, but about one magnetic run in fifty ended in another state."}, "notes": ["A learned potential took the relaxation's first steps, and DFT finished it. No distortion of lower symmetry was looked for, except any that an order of spins or orbitals brings, so the crystal may be unstable against one.", "The hull is built from a list of measured and predicted phases of these elements, in the same method. Most of those were relaxed by a learned potential and then loosely by DFT, which in a few left the potential's cell as it was.", "In our tests the cohesive energies of 22 transition metals missed by 0.4 eV per atom on average, and a compound carries its elements' errors in proportion.", "The states at the Fermi level are averaged over about 0.1 eV.", "The formation energy is relative to bcc Nb, antiferromagnetic bcc Cr and ferromagnetic bcc Fe.", "Our list of phases has no other structure of this formula, so none was compared.", "r²SCAN puts the magnetic metals Cr, Fe and Co too low in energy beside many of their compounds, so one that has been made can seem unstable, most of all where that element is among its competing phases. In our tests, the formation energies of CoSb, Co₂P, Zr₂Co, HfCo₂, FeGe, FeSi and Cr₃Si lay about 0.1 to 0.2 eV per atom above measured ones, but those of Pt's alloys with Cr or Fe (CrPt₃, FePt, FePt₃ and Fe₃Pt) lay about as far below.", "r²SCAN can give a metal moments that are too large, or that the real one lacks, and can choose the wrong order."], "caution": "Some of these results are doubtful; see the notes after them.", "values": {"formation_energy_eV_per_atom": 0.02, "energy_above_hull_meV_per_atom": 46, "cohesive_energy_eV_per_atom": 5.04, "band_gap_eV": 0.0, "states_at_fermi_level_per_eV_per_atom": 0.84, "unenhanced_sommerfeld_coefficient_mJ_per_K2_per_mol_of_atoms": 1.97, "density_g_per_cm3": 8.26, "volume_Å3_per_atom": 13.58, "magnetic_order": "antiferromagnetic", "kind_of_order_is_decided_in_this_method": true, "net_moment_μB_per_formula_unit": 0.0, "dimensions_of_bonding": 3, "is_polar": false, "nearest_neighbours_Å": {"Fe–Fe": 2.43, "Cr–Fe": 2.44, "Nb–Fe": 2.84}, "neighbours": {"Nb": "9 Fe (3 at 2.84 and 6 at 2.86 Å), 3 Cr at 2.85 Å and 4 Nb (3 at 2.97 and 1 at 3.03 Å)", "Cr": "6 Fe at 2.44 Å and 6 Nb at 2.85 Å [icosahedron]", "Fe": "4 Fe at 2.43 Å, 2 Cr at 2.44 Å and 6 Nb (2 at 2.84 and 4 at 2.86 Å) [icosahedron]"}, "lowest_mixture_of_other_formulas": [{"formula": "Nb6Fe7", "space_group": "R-3m", "share_of_atoms": 0.659, "formation_energy_eV_per_atom": -0.033, "structure_is_from": "the Materials Project"}, {"formula": "NbFe5", "space_group": "F-43m", "share_of_atoms": 0.174, "formation_energy_eV_per_atom": -0.019, "structure_is_from": "Alexandria"}, {"formula": "Cr", "share_of_atoms": 0.167}], "energy_above_that_mixture_meV_per_atom": 46}, "structure": {"cell": {"a": 4.863, "c": 11.941}, "sites": [["Nb", "6c", 0, 0, 0.3733], ["Cr", "3a", 0, 0, 0], ["Fe", "9d", 0.5, 0, 0.5]], "relaxed_in": "r²SCAN", "before_relaxation": {"source": "a calculated one from the Alexandria database", "space_group": "R-3m", "cell": {"a": 4.866, "c": 11.564}, "sites": [["Nb", "6c", 0, 0, 0.3744], ["Cr", "3a", 0, 0, 0], ["Fe", "9d", 0.5, 0, 0.5]]}}, "notes_on_the_results": {"notes": ["In its magnetic order, a distortion shifts atoms by up to 0.03 Å, which is averaged out in the structure that is given."]}, "run_times": {"relaxation_and_ground_state": ["The learned potential PET-OMat, first guess at the structure, which DFT may not use (6 atoms): 5 s on 4 vCPUs (Intel Xeon).", "r²SCAN single point, 3 runs (6 atoms, spin-polarised): from 24 s (7×7×7 k-mesh, light settings) to 37 s (484 k-points, light settings) on 4 vCPUs (Intel Xeon), summing to 95 s.", "r²SCAN relaxation, 3 runs (spin-polarised): from 9 s (6 atoms, 8×8×8 k-mesh, 8 steps) to 20 s (6 atoms, 8×8×8 k-mesh, 7 steps) on 16 vCPUs (Intel Xeon), summing to 48 s.", "r²SCAN single point, 13 runs: from 8 s (6 atoms, 7×7×7 k-mesh, light settings) to 56 s (12 atoms, 242 k-points, spin-polarised, light settings) on 4 vCPUs (Intel Xeon), summing to 4.8 min.", "r²SCAN single point, 6 runs (12 atoms, spin-polarised): from 6 s to 39 s (both of those: 216 k-points, light settings) on 16 vCPUs, summing to 2.1 min.", "r²SCAN single point with band energies (12 atoms, 500 k-points, bands at 154 k-points, spin-polarised): 28 s on 16 vCPUs (Intel Xeon).", "Together these used 80 vCPU-minutes."]}}